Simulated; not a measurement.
{"layers_of": "SiCl", "formula": "SiCl", "series": "Only the coverage changes.", "face": "Mo₅Si₃(110)", "about": "Part of a network of reactions for the thermal atomic layer deposition of Mo5Si3 on itself. The slab was cut from the crystal at rev-vdW-DF2's lattice (a = 9.661, c = 4.905 Å), and is 6.8 Å thick, with its lowest 39% of atoms held and Si outermost. In rev-vdW-DF2 it had the lowest surface energy of 18 endings of 3 low-index faces that aren't polar, each in its smallest cell, at chemical potentials midway between those of the film's equilibria with its two neighbouring solids. In rev-vdW-DF2's tests of this slab with Cl, CO and an adatom, a finer k-mesh than the energies' moved an energy of adsorption by up to 0.01 eV (0.7%), a wider cell (where the site was the same) by 0.010 eV (0.5%), and more held layers by 0.11 eV (5.8%), where the percentages are of those energies' mean size.", "method": "Plane-wave PAW DFT in our DFT code. rev-vdW-DF2 made the structures and vibrations, from starts that learned potentials proposed, and r²SCAN+rVV10, optB88-vdW and RPBE are single points on those structures. optB88-vdW is close kin to rev-vdW-DF2, so their agreement shows little. RPBE has no dispersion, so it binds large fragments too weakly, to the slab and to each other. A star marks what is adsorbed. Energies are electronic, with no zero-point energy unless they say so. PET-MAD ran with D3 dispersion. The slab is Mo30Si24, with its lowest 21 atoms held, in a cell of 1.01 nm² by 25 Å, with a dipole correction. Its k-mesh is 2×2 shifted for structures and 3×3 for energies, which are extrapolated from a Gaussian smearing of 0.2 eV. Each energy had a search for lower electronic states. rev-vdW-DF2's also tested for a magnet, and the other methods have spin only where it found one. Each layer is the lowest that was found with every copy whole and touching the slab, and with no atom of the slab over about 1.8 Å from its site. It has to repeat with the cell, so an order that doesn't fit is missed. Copies may not come within bonding distance, of about 1.25 single bonds, except by metal, Si or B atoms, or as bare P. Nothing here tests a layer against breaking up, or against a compound of the film.", "known_errors": ["Against 9 binding energies of H, O and small molecules on Ru, Rh and Ir, derived from measurements, the mean absolute error was 0.33 eV (29% of the mean size) in rev-vdW-DF2, 0.49 (43%) in r²SCAN+rVV10, 0.33 (29%) in optB88-vdW and 0.29 (25%) in RPBE. In rev-vdW-DF2, all of them were too strong. RPBE's error is mostly that of NH₃ and two alkanes, which it binds too weakly or not at all. In rev-vdW-DF2, 7 differences between them of over 0.2 eV (0.61 on average) were 25% off, and 100% had the right sign. So rev-vdW-DF2 missed our pass mark (0.2 eV and 25%, with differences under 50% off and 85% right in sign). Trends between faces are barely tested. No measured case had a halogen, a precursor or a large ligand, or was on Mo or a compound.", "Against the 7 densest layers seen in vacuum on Ru and Rh, the mean absolute error was 0.10 of a layer (17% of the mean size) in rev-vdW-DF2, 0.14 (23%) in r²SCAN+rVV10, 0.10 (17%) in optB88-vdW and 0.08 (14%) in RPBE. Ours end where one more molecule binds by under 30 kT, partly at assumed temperatures, and Cl's and Br's were 56% and 31% too dense in rev-vdW-DF2, though slow sticking may limit the measured ones. Against 2 measured falls of binding with coverage on Ru, the mean absolute error was 0.18 eV (41% of the mean size) in rev-vdW-DF2, 0.15 (34%) in r²SCAN+rVV10, 0.18 (40%) in optB88-vdW and 0.07 (16%) in RPBE. So rev-vdW-DF2 met our pass mark (20% in the layers, and 0.2 eV and 50% in the falls). No measured case was of a large ligand, or on Mo or a compound.", "For 42 random fragments and faces, a search twice as long from another seed differed by 0.010 eV a copy on average over 216 counts (4% of their mean change with coverage), and 0.24 at worst, where no atom of the slab had moved by over 0.8 Å. Where one had, it was 0.037 eV a copy on average over 69 counts (11% of their mean change with coverage), and 0.23 at worst.", "In 54 random cases with no spin in the narrower cells, VASP's r²SCAN+rVV10 gave the changes in a copy's mean energy with coverage within 0.011 eV of this program's on average (2.4% of their mean size), and 0.05 eV at worst."], "search": "At each count the learned potential PET-MAD began 80 to 96 relaxations, of ordered and random arrangements and of changes to the lowest. Another learned potential also ranked the lowest, with short anneals. DFT relaxed up to 4 of each count, and a lower one may exist.", "reaction": "SiH4(g) + HCl(g) → SiCl* + 2.5 H2(g)", "how_to_read": "A further copy's energy is the mean for those added since the row before. Structures have z from the clean slab's highest atom. Only the last listed copy vibrates, with everything else still, and it needn't be a typical one.", "clean_face_in_rev-vdW-DF2": {"sides_Å": [[10.04, 0.0], [-0.74, 10.01]], "repeats_of_its_smallest_cell": 3, "work_function_eV": 4.92, "highest_atoms_Å": "Mo 1.76 9.10 -2.03; Mo 5.35 5.76 -2.03; Mo 8.95 2.43 -2.03; Mo 5.74 2.58 -2.03; Mo 8.59 9.25 -2.03; Mo 2.15 5.92 -2.03; Si 4.12 0.83 -0.90; Si 6.97 7.51 -0.90; Si 0.53 4.17 -0.90; Mo 3.24 3.49 -1.02; Mo 6.84 0.16 -1.02; Mo -0.35 6.83 -1.02; Mo 1.40 1.51 -1.02; Mo 4.26 8.19 -1.02; Mo 7.85 4.85 -1.02; Si 0.16 9.18 0.00; Si 3.75 5.84 0.00; Si 7.34 2.50 0.00; Si 1.95 7.51 0.00; Si 5.55 4.17 0.00; Si 9.14 0.83 0.00"}, "layers": [{"copies": 1, "per_nm²": 1.0, "each_further_copy_eV": {"rev-vdW-DF2": -1.48, "r²SCAN+rVV10": -1.48, "optB88-vdW": -1.44, "RPBE": -0.98, "range": "0.50 eV, 37% of their mean size (0.04 eV without RPBE)", "signs": "agree"}, "in_rev-vdW-DF2": {"copies_by_their_bonds": {"Si to 2 Mo and 1 Si": 1}, "bonds_to_the_slab_Å": {"Si–Mo": "2.41", "Si–Si": "2.65"}, "mean_bader_charge_e": -0.09, "work_function_eV": 4.95, "largest_move_of_a_slab_atom_Å": 0.18, "the_last_copy's_wavenumbers_cm-1": "41 63 132 221 266 578", "structure_Å": "Si 5.45 -0.40 0.96; Cl 4.82 0.19 2.83"}}, {"copies": 2, "per_nm²": 2.0, "each_further_copy_eV": {"rev-vdW-DF2": -1.47, "r²SCAN+rVV10": -1.48, "optB88-vdW": -1.42, "RPBE": -0.91, "range": "0.57 eV, 43% of their mean size (0.06 eV without RPBE)", "signs": "agree"}, "mean_of_all_copies_eV": {"rev-vdW-DF2": -1.47, "r²SCAN+rVV10": -1.48, "optB88-vdW": -1.43, "RPBE": -0.94}, "in_rev-vdW-DF2": {"copies_by_their_bonds": {"Si to 2 Mo and 1 Si": 2}, "bonds_to_the_slab_Å": {"Si–Mo": "2.41", "Si–Si": "2.59 to 2.60"}, "to_the_nearest_other_copy_Å": "4.30", "mean_bader_charge_e": -0.09, "work_function_eV": 4.96, "largest_move_of_a_slab_atom_Å": 0.17, "the_last_copy's_wavenumbers_cm-1": "44 63 128 221 266 581", "structure_Å": "Si 8.20 6.37 0.93; Cl 7.51 7.01 2.76; Si 4.65 9.66 0.94; Cl 4.04 10.24 2.82"}}, {"copies": 3, "per_nm²": 3.0, "each_further_copy_eV": {"rev-vdW-DF2": -1.47, "r²SCAN+rVV10": -1.47, "optB88-vdW": -1.42, "RPBE": -0.87, "range": "0.60 eV, 46% of their mean size (0.05 eV without RPBE)", "signs": "agree"}, "mean_of_all_copies_eV": {"rev-vdW-DF2": -1.47, "r²SCAN+rVV10": -1.48, "optB88-vdW": -1.43, "RPBE": -0.92}, "in_rev-vdW-DF2": {"copies_by_their_bonds": {"Si to 2 Mo and 1 Si": 3}, "bonds_to_the_slab_Å": {"Si–Mo": "2.42", "Si–Si": "2.56"}, "to_the_nearest_other_copy_Å": "4.38", "mean_bader_charge_e": -0.09, "work_function_eV": 4.98, "largest_move_of_a_slab_atom_Å": 0.16, "the_last_copy's_wavenumbers_cm-1": "49 62 137 221 264 576", "structure_Å": "Si 8.16 6.41 0.90; Cl 7.48 7.04 2.75; Si 4.57 9.74 0.90; Cl 3.89 10.37 2.75; Si 1.72 3.07 0.90; Cl 1.04 3.70 2.75"}}, {"copies": 4, "per_nm²": 4.0, "each_further_copy_eV": {"rev-vdW-DF2": -1.3, "r²SCAN+rVV10": -1.21, "optB88-vdW": -1.26, "RPBE": -0.78, "range": "0.52 eV, 46% of their mean size (0.09 eV without RPBE)", "signs": "agree"}, "mean_of_all_copies_eV": {"rev-vdW-DF2": -1.43, "r²SCAN+rVV10": -1.41, "optB88-vdW": -1.38, "RPBE": -0.89}, "in_rev-vdW-DF2": {"copies_by_their_bonds": {"Si to 2 Mo and 2 Si": 1, "Si to 2 Mo and 1 Si": 1, "Si to 2 Mo": 1, "Si to 1 Mo and 1 Si": 1}, "bonds_to_the_slab_Å": {"Si–Mo": "2.41 to 3.15", "Si–Si": "2.42 to 2.93"}, "to_the_nearest_other_copy_Å": "2.35 to 4.01", "contacts_of_bonding_length_between_copies": {"Si–Si": 2}, "mean_bader_charge_e": -0.07, "work_function_eV": 5.38, "largest_move_of_a_slab_atom_Å": 0.17, "the_last_copy_is_bonded": "Si to 1 Mo and 1 Si", "the_last_copy's_wavenumbers_cm-1": "60 76 155 264 330 495", "structure_Å": "Si 8.24 7.23 1.02; Cl 7.85 5.99 2.67; Si 1.88 2.89 0.97; Cl 1.24 3.46 2.83; Si 5.00 9.26 1.17; Cl 3.88 10.42 2.52; Si 7.29 9.34 1.66; Cl 7.66 10.10 3.58"}}, {"copies": 6, "per_nm²": 6.0, "each_further_copy_eV": {"rev-vdW-DF2": -1.48, "r²SCAN+rVV10": -1.45, "optB88-vdW": -1.44, "RPBE": -0.91, "range": "0.57 eV, 43% of their mean size (0.04 eV without RPBE)", "signs": "agree"}, "mean_of_all_copies_eV": {"rev-vdW-DF2": -1.45, "r²SCAN+rVV10": -1.42, "optB88-vdW": -1.4, "RPBE": -0.89}, "in_rev-vdW-DF2": {"copies_by_their_bonds": {"Si to 2 Mo and 1 Si": 2, "Si to 1 Mo and 1 Si": 2, "Si to 2 Mo": 1, "Si to 1 Si": 1}, "bonds_to_the_slab_Å": {"Si–Mo": "2.40 to 2.97", "Si–Si": "2.34 to 2.89"}, "to_the_nearest_other_copy_Å": "2.39 to 3.79", "contacts_of_bonding_length_between_copies": {"Si–Si": 5}, "mean_bader_charge_e": -0.05, "work_function_eV": 5.55, "largest_move_of_a_slab_atom_Å": 0.2, "the_last_copy_is_bonded": "Si to 1 Si", "the_last_copy's_wavenumbers_cm-1": "65 74 144 280 297 496", "structure_Å": "Si 5.48 8.96 1.01; Cl 5.88 8.57 2.97; Si 0.90 6.25 1.67; Cl 0.64 7.28 3.46; Si 9.01 4.83 1.23; Cl 7.78 5.29 2.87; Si 2.74 4.72 1.74; Cl 3.78 4.73 3.54; Si 2.21 2.43 1.27; Cl 3.34 1.21 2.55; Si 9.90 2.58 1.76; Cl 9.62 2.08 3.77"}}, {"copies": 7, "per_nm²": 7.0, "each_further_copy_eV": {"rev-vdW-DF2": -0.76, "r²SCAN+rVV10": -0.85, "optB88-vdW": -0.64, "RPBE": 0.07, "range": "0.92 eV, 159% of their mean size (0.21 eV without RPBE)", "signs": "differ, but only by RPBE's"}, "mean_of_all_copies_eV": {"rev-vdW-DF2": -1.35, "r²SCAN+rVV10": -1.34, "optB88-vdW": -1.29, "RPBE": -0.75}, "in_rev-vdW-DF2": {"copies_by_their_bonds": {"Si to 2 Mo": 3, "Si to 1 Mo and 1 Si": 2, "Si to 1 Si": 1, "Si to 3 Mo and 3 Si": 1}, "bonds_to_the_slab_Å": {"Si–Mo": "2.37 to 2.92", "Si–Si": "2.31 to 2.44"}, "to_the_nearest_other_copy_Å": "2.38 to 3.22", "contacts_of_bonding_length_between_copies": {"Si–Si": 5}, "mean_bader_charge_e": -0.05, "work_function_eV": 5.51, "largest_move_of_a_slab_atom_Å": 0.36, "the_last_copy_is_bonded": "Si to 3 Mo and 3 Si", "the_last_copy's_wavenumbers_cm-1": "92 131 160 210 293 504", "structure_Å": "Si 8.78 6.08 1.26; Cl 10.06 5.14 2.61; Si 8.35 8.34 1.91; Cl 8.79 8.66 3.90; Si 6.58 5.25 1.71; Cl 6.72 4.25 3.52; Si 4.95 6.98 1.71; Cl 4.05 7.00 3.58; Si 2.25 2.75 1.07; Cl 2.50 3.07 3.08; Si 6.11 9.09 1.29; Cl 5.65 10.35 2.91; Si 2.22 9.64 0.70; Cl 2.34 9.82 2.77"}}, {"copies": 8, "per_nm²": 8.0, "each_further_copy_eV": {"rev-vdW-DF2": -1.0, "r²SCAN+rVV10": -0.94, "optB88-vdW": -0.92, "RPBE": -0.13, "range": "0.87 eV, 116% of their mean size (0.08 eV without RPBE)", "signs": "agree"}, "mean_of_all_copies_eV": {"rev-vdW-DF2": -1.3, "r²SCAN+rVV10": -1.29, "optB88-vdW": -1.25, "RPBE": -0.68}, "in_rev-vdW-DF2": {"copies_by_their_bonds": {"Si to 2 Mo": 2, "Si to 1 Mo and 1 Si": 2, "Si to 2 Mo and 1 Si": 1, "Si to 1 Si": 1, "Si to 2 Si": 1, "Si to 3 Mo and 3 Si": 1}, "bonds_to_the_slab_Å": {"Si–Mo": "2.46 to 2.91", "Si–Si": "2.33 to 2.70"}, "to_the_nearest_other_copy_Å": "2.37 to 3.33", "contacts_of_bonding_length_between_copies": {"Si–Si": 6}, "mean_bader_charge_e": -0.05, "work_function_eV": 5.62, "largest_move_of_a_slab_atom_Å": 0.37, "the_last_copy_is_bonded": "Si to 3 Mo and 3 Si", "the_last_copy's_wavenumbers_cm-1": "96 119 157 212 288 505", "structure_Å": "Si 1.81 3.05 1.08; Cl 2.71 3.33 2.94; Si 6.03 9.19 1.31; Cl 5.51 10.43 2.91; Si 4.93 7.04 1.68; Cl 4.00 7.07 3.53; Si 8.24 8.41 1.95; Cl 8.54 8.49 3.99; Si 9.59 2.45 1.62; Cl 9.56 1.87 3.61; Si 8.76 6.20 1.23; Cl 10.05 5.49 2.74; Si 6.56 5.32 1.67; Cl 6.73 4.36 3.50; Si 2.21 9.67 0.72; Cl 2.21 9.94 2.78"}}, {"copies": 9, "per_nm²": 9.0, "each_further_copy_eV": {"rev-vdW-DF2": 0.01, "r²SCAN+rVV10": 0.2, "optB88-vdW": 0.02, "RPBE": 1.13, "range": "1.12 eV, 329% of their mean size (0.19 eV without RPBE)", "signs": "too near zero to tell"}, "mean_of_all_copies_eV": {"rev-vdW-DF2": -1.16, "r²SCAN+rVV10": -1.13, "optB88-vdW": -1.11, "RPBE": -0.48}, "in_rev-vdW-DF2": {"copies_by_their_bonds": {"Si to 1 Si": 2, "Si to 2 Mo and 1 Si": 2, "Si to 1 Mo and 1 Si": 2, "Si to 2 Mo": 1, "Si to 2 Si": 1, "Si to 1 Mo and 2 Si": 1}, "bonds_to_the_slab_Å": {"Si–Mo": "2.48 to 3.19", "Si–Si": "2.33 to 2.80"}, "to_the_nearest_other_copy_Å": "2.33 to 2.45", "contacts_of_bonding_length_between_copies": {"Si–Si": 8}, "mean_bader_charge_e": -0.01, "work_function_eV": 5.6, "largest_move_of_a_slab_atom_Å": 0.18, "the_last_copy_is_bonded": "Si to 2 Mo and 1 Si", "the_last_copy's_wavenumbers_cm-1": "76 137 148 215 279 513", "structure_Å": "Si 2.48 2.62 1.28; Cl 1.63 3.91 2.73; Si 8.93 2.93 1.63; Cl 8.28 2.57 3.57; Si 2.57 8.24 2.14; Cl 1.64 7.48 3.83; Si 6.36 8.47 1.04; Cl 7.82 8.95 2.49; Si 4.75 2.92 1.78; Cl 4.90 3.37 3.78; Si 2.09 0.29 1.79; Cl 1.09 0.62 3.59; Si 4.65 7.17 1.99; Cl 5.26 6.60 3.90; Si 5.59 0.83 1.18; Cl 5.61 0.13 3.20; Si 9.18 5.31 1.09; Cl 8.64 5.90 3.01"}}, {"copies": 10, "per_nm²": 9.9, "each_further_copy_eV": {"rev-vdW-DF2": 0.14, "r²SCAN+rVV10": 0.13, "optB88-vdW": 0.44, "RPBE": 1.32, "range": "1.19 eV, 234% of their mean size (0.31 eV without RPBE)", "signs": "agree"}, "mean_of_all_copies_eV": {"rev-vdW-DF2": -1.03, "r²SCAN+rVV10": -1.0, "optB88-vdW": -0.95, "RPBE": -0.3}, "in_rev-vdW-DF2": {"copies_by_their_bonds": {"Si to 1 Si": 3, "Si to 1 Mo and 2 Si": 2, "Si to 2 Mo": 1, "Si to 2 Si": 1, "Si to 2 Mo and 1 Si": 1, "Si to 1 Mo and 1 Si": 1, "Cl to 1 Mo; Si to 2 Mo and 2 Si": 1}, "bonds_to_the_slab_Å": {"Cl–Mo": "2.59", "Si–Mo": "2.46 to 3.08", "Si–Si": "2.35 to 2.90"}, "to_the_nearest_other_copy_Å": "2.32 to 2.55", "contacts_of_bonding_length_between_copies": {"Si–Si": 11}, "mean_bader_charge_e": -0.03, "work_function_eV": 5.4, "largest_move_of_a_slab_atom_Å": 0.25, "the_last_copy_is_bonded": "Si to 1 Mo and 2 Si", "the_last_copy's_wavenumbers_cm-1": "126 144 175 201 311 433", "structure_Å": "Si 2.50 2.71 1.25; Cl 1.65 3.93 2.75; Si 8.77 2.34 1.91; Cl 8.19 2.07 3.86; Si 2.44 8.30 2.14; Cl 1.53 7.73 3.92; Si 6.28 8.36 1.12; Cl 7.69 8.71 2.66; Si 4.73 2.80 1.88; Cl 4.85 3.22 3.89; Si 2.09 0.37 1.68; Cl 1.05 0.72 3.46; Si 4.46 7.12 2.00; Cl 4.80 6.63 4.01; Si 5.55 0.74 1.17; Cl 5.48 0.01 3.21; Si 9.27 4.42 0.90; Cl 9.86 6.38 1.59; Si 6.83 5.87 1.15; Cl 7.44 5.17 3.07"}}], "denser_layers": "With 11 copies DFT's relaxations left no such layer: a copy broke up (4 starts). So the last row is where the search ended, and a real layer may saturate before or after it.", "lower_structures": ["In rev-vdW-DF2, with 10 in the cell, a start in which a copy broke up ended 0.22 eV a cell lower, so that layer is at best metastable."], "whether_the_methods_agree_on_further_copies": {"margin_eV": 0.05, "on_each_member's_sign": {"agree": 7, "disagree": 1, "too_close_to_tell": 1}, "on_each_pair's_order": {"agree": 29, "disagree": 1, "too_close_to_tell": 6}}, "run_times": ["a search for a fragment's layers with the learned potential PET-MAD (78 atoms): 3,186 s on 16 vCPUs (AMD EPYC).", "anneals by molecular dynamics, and relaxations with a learned potential, and not DFT, 10 runs (56 to 76 atoms): 88 to 139 s each on one shared H100.", "relaxations with a learned potential, and not DFT, 10 runs (56 to 76 atoms): 1 to 3 s each on one shared H100.", "rev-vdW-DF2 relaxation of a slab in our DFT code, 39 runs (54 to 76 atoms): 20 to 671 s each on 16 vCPUs (AMD EPYC, Intel Xeon).", "rev-vdW-DF2 single point on a slab in our DFT code, with a search for lower electronic states, 11 runs (54 to 74 atoms): 17 to 459 s each on 16 vCPUs (AMD EPYC, Intel Xeon).", "r²SCAN+rVV10 single point on a slab in our DFT code, with a search for lower electronic states, 10 runs (54 to 74 atoms): 51 to 238 s each on 16 vCPUs (AMD EPYC, Intel Xeon).", "optB88-vdW single point on a slab in our DFT code, with a search for lower electronic states, 10 runs (54 to 74 atoms): 28 to 101 s each on 16 vCPUs (AMD EPYC, Intel Xeon).", "RPBE single point on a slab in our DFT code, with a search for lower electronic states, 10 runs (54 to 74 atoms): 19 to 41 s each on 16 vCPUs (AMD EPYC, Intel Xeon).", "rev-vdW-DF2 force constants of an adsorbate by finite differences in our DFT code, 9 runs (56 to 74 atoms): 101 to 401 s each on 16 vCPUs (AMD EPYC, Intel Xeon)."]}